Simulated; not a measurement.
{"formula": "Ni4Au2Si7", "space_group": "C2/m", "property": "orbital make-up of the electronic states", "method": {"name": "r²SCAN, with Löwdin's projections of the states", "program": "our DFT code", "known_error": "In our tests on 61 crystals, our DFT code and VASP agreed within 0.05 eV on a centre and 1 point on a share nine times in ten, but another choice of orbitals often changes a share by 10 to 60% of itself, and typically moves a centre by 0.1 eV, or by 0.3 for an early metal's d and 0.7 for a metal's p."}, "notes": ["Our DFT code projects the states on free atoms' orbitals, made orthogonal by Löwdin's method, and our own script averages over energy, so counts and shares are approximate.", "A shell's centre is the mean energy of the middle 80% of its filled states, over all its element's atoms, and its marks are the means around their 10% and 90% points. Its count includes its share of the bonds, so a formally empty shell has one too.", "Energies are from the Fermi level, and states are counted down to −12 eV, or −17 for Si 3p. A shell may have gaps between its marks, so its centre is a mean and needn't be a level. Weight in a distant band can pull a mark far out, and the centre too.", "Densities of states are of both spins, and are converged to about 5%, except beside narrow peaks and in dips. Those at the Fermi level are averaged over about 0.1 eV, so beside a steep edge they take in its tail.", "The rest of the states lies in shells that aren't named, such as most elements' outer s, or in no orbital, as between the atoms. Most metals' empty p shells aren't projected on, so their neighbours' counts and shares take in part of that weight.", "These states are calculated without spin–orbit coupling, which would split Au 5d."], "values": {"filled_shells": {"Ni 3d": {"electrons_per_atom": 8.9, "centre_eV": -3.37, "lower_mark_eV": -5.5, "upper_mark_eV": -1.9}, "Au 5d": {"electrons_per_atom": 9.6, "centre_eV": -5.41, "lower_mark_eV": -7.0, "upper_mark_eV": -3.2}, "Si 3p": {"electrons_per_atom": 2.9, "centre_eV": -4.85, "lower_mark_eV": -9.4, "upper_mark_eV": -1.2}}, "states_at_the_fermi_level_per_eV_per_atom": 0.14, "mean_states_per_eV_per_atom_in_ranges_from_the_fermi_level": {"−1.5 to 0 eV": 0.31, "−0.3 to 0 eV": 0.16, "0 to 0.3 eV": 0.13, "0 to 1.5 eV": 0.26}, "shares_at_the_fermi_level_percent": {"Si 3p": 48, "Ni 3d": 27, "Au 5d": 5, "the rest": 20}, "states_at_the_fermi_level_per_eV_per_atom_of_its_element": {"Ni 3d": 0.12, "Au 5d": 0.045, "Si 3p": 0.12}}, "structure": {"cell": {"a": 12.775, "b": 3.758, "c": 7.937, "beta": 109.98}, "sites": [["Ni", "4i", 0.1552, 0, 0.588], ["Ni", "4i", 0.4943, 0, 0.8318], ["Au", "4i", 0.3065, 0, 0.9067], ["Si", "2a", 0, 0, 0], ["Si", "4i", 0.0051, 0, 0.3352], ["Si", "4i", 0.3345, 0, 0.5755], ["Si", "4i", 0.3468, 0, 0.2421]], "relaxed_in": "r²SCAN", "starting_structure": "a calculated one from the Materials Project"}, "ground_state": {"method": "r²SCAN", "program": "our DFT code", "energy_above_hull_meV_per_atom": 0, "magnetic_order": "none"}, "notes_on_the_results": {"notes": ["Within 1.5 eV of the Fermi level the density of states, per eV and atom and averaged over about 0.1 eV, is highest (0.46) at −1.15 eV. Within 1.5 eV of the Fermi level it is lowest (0.13) at +0.15 eV."]}, "run_times": {"this_property": ["Our DFT code, r²SCAN single point with density of states (13 atoms, 500 k-points, 2,916-point k-mesh for the density of states): 42 s on 16 vCPUs (AMD EPYC)."]}}